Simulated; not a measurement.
{"formula": "C20H16Br2CuN8S2", "space_group": "P-1", "property": "orbital make-up of the electronic states", "method": {"name": "r²SCAN+rVV10, with Löwdin's projections of the states", "program": "our DFT code", "known_error": "In our tests on 61 crystals, our DFT code and VASP agreed within 0.05 eV on a centre and 1 point on a share nine times in ten, but another choice of orbitals often changes a share by 10 to 60% of itself, and typically moves a centre by 0.1 eV, or by 0.3 for an early metal's d and 0.7 for a metal's p."}, "notes": ["Our DFT code projects the states on free atoms' orbitals, made orthogonal by Löwdin's method, and our own script averages over energy, so counts and shares are approximate.", "A shell's centre is the mean energy of the middle 80% of its filled states, over all its element's atoms, and its marks are the means around their 10% and 90% points. Its count includes its share of the bonds, so a formally empty shell has one too.", "Energies are from the valence-band top, and states are counted down to −12 eV. A shell may have gaps between its marks, so its centre is a mean and needn't be a level. Weight in a distant band can pull a mark far out, and the centre too.", "The shares of the highest filled and the lowest empty state are means over any states that are degenerate with them. Those within 0.3 eV can differ, since a flatter band nearby can outweigh that state.", "The rest of the states lies in shells that aren't named, such as most elements' outer s, or in no orbital, as between the atoms. Most metals' empty p shells aren't projected on, so their neighbours' counts and shares take in part of that weight.", "These states are calculated without spin–orbit coupling, which would split Br 4p.", "The remaining notes are on the crystal's structure and ground state.", "r²SCAN binds monovalent Cu in halides too weakly against divalent Cu and the metal, by 0.3 to 0.5 eV for each Cu atom in our tests against measurement. So it makes the real CuCl, CuBr and CuI unstable, and halides with less Cu too stable.", "Without a U, the gap in r²SCAN+rVV10 of a compound with moments on an open d shell can be several times too narrow.", "r²SCAN+rVV10 can choose the wrong magnetic order, or give one to a crystal that really has none."], "caution": "Some of these results are doubtful; see the notes after them.", "structure": {"cell": {"a": 6.627, "b": 8.34, "c": 11.255, "alpha": 98.4, "beta": 105.22, "gamma": 108.41}, "sites": [["Cu", "1a", 0, 0, 0], ["C", "2i", 0.0242, 0.8028, 0.2008], ["C", "2i", 0.0183, 0.4481, 0.7123], ["C", "2i", 0.0706, 0.6253, 0.692], ["C", "2i", 0.1953, 0.0112, 0.3771], ["C", "2i", 0.2972, 0.1062, 0.51], ["C", "2i", 0.3208, 0.0201, 0.6078], ["C", "2i", 0.373, 0.2887, 0.5405], ["C", "2i", 0.4166, 0.1154, 0.7339], ["C", "2i", 0.4687, 0.383, 0.6666], ["C", "2i", 0.4901, 0.2968, 0.7636], ["N", "2i", 0.066, 0.9537, 0.1695], ["N", "2i", 0.0815, 0.6922, 0.38], ["N", "2i", 0.1041, 0.8331, 0.3295], ["N", "2i", 0.1728, 0.0831, 0.2799], ["H", "2i", 0.0239, 0.3078, 0.2682], ["H", "2i", 0.0263, 0.617, 0.5904], ["H", "2i", 0.2501, 0.7029, 0.7391], ["H", "2i", 0.2651, 0.8794, 0.5844], ["H", "2i", 0.3547, 0.3544, 0.4645], ["H", "2i", 0.4339, 0.0485, 0.8096], ["H", "2i", 0.4387, 0.6289, 0.138], ["H", "2i", 0.4738, 0.4755, 0.309], ["S", "2i", 0.0975, 0.4171, 0.867], ["Br", "2i", 0.366, 0.2284, 0.0636]], "relaxed_in": "r²SCAN+rVV10", "starting_structure": "a measured one from the Crystallography Open Database"}, "values": {"filled_shells": {"Cu 3d": {"electrons_per_atom": 9.4, "centre_eV": -2.49, "lower_mark_eV": -4.1, "upper_mark_eV": -1.2}, "C 2p": {"electrons_per_atom": 2.7, "centre_eV": -5.23, "lower_mark_eV": -9.8, "upper_mark_eV": -1.4}, "N 2p": {"electrons_per_atom": 3.3, "centre_eV": -5.46, "lower_mark_eV": -11.1, "upper_mark_eV": -1.6}, "H 1s": {"electrons_per_atom": 0.7, "centre_eV": -5.77, "lower_mark_eV": -9.9, "upper_mark_eV": -3.3}, "S 3p": {"electrons_per_atom": 3.8, "centre_eV": -4.37, "lower_mark_eV": -8.6, "upper_mark_eV": -1.5}, "Br 4p": {"electrons_per_atom": 5.6, "centre_eV": -1.26, "lower_mark_eV": -3.2, "upper_mark_eV": -0.5}}, "shares_within_0.3_eV_of_the_valence_band_top_percent": {"Br 4p": 45, "Cu 3d": 24, "N 2p": 16, "C 2p": 4, "S 3p": 1, "the rest": 9}, "shares_within_0.3_eV_of_the_conduction_band_bottom_percent": {"Cu 3d": 48, "Br 4p": 30, "N 2p": 10, "C 2p": 2, "the rest": 9}, "shares_of_the_highest_filled_state_percent": {"Br 4p": 46, "Cu 3d": 25, "N 2p": 16, "C 2p": 3, "S 3p": 1, "the rest": 9}, "shares_of_the_lowest_empty_state_percent": {"Cu 3d": 48, "Br 4p": 29, "N 2p": 10, "C 2p": 3, "S 3p": 1, "the rest": 9}, "other_spins_edge_below_the_valence_band_top_eV": 0.35, "other_spins_edge_above_the_conduction_band_bottom_eV": 1.62, "top_and_bottom_have_opposite_spins": true}, "ground_state": {"method": "r²SCAN+rVV10", "program": "our DFT code", "energy_above_hull_meV_per_atom": 296, "magnetic_order": "ferromagnetic", "kind_of_order_is_decided_in_this_method": false}, "notes_on_the_results": {"notes": ["What a shell has below the lowest energy that is counted, as in the 2s bands of N, O and F, is left out, so its count can be short. That limit may run through a band here, so the marks and centres of N 2p may depend on it.", "The remaining notes are on the crystal's structure and ground state.", "Its volume ends 5% smaller than in the measured structure from which it began. The calculation leaves out thermal and zero-point expansion.", "The magnetic order is undecided, since the lowest states are too close to rank with confidence.", "The gap depends on the order: in r²SCAN+rVV10 and on the same k-points, another state, with opposed spins and no net moment, has a gap that is 0.06 eV wider."]}, "run_times": {"this_property": ["Our DFT code, r²SCAN+rVV10 single point with density of states (49 atoms, 60 k-points, 480-point k-mesh for the density of states, spin-polarised): 5.1 min on 16 vCPUs (AMD EPYC)."]}}